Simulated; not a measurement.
{"title": "In(CH₃)₂* → InCH₃* + CH₃(g), at a surface As atom on InAs(110)", "sort": "desorption of a radical", "process": "epitaxy on InAs from the vapour, or its doping, pretreatment or contamination", "equation": "In(CH₃)₂* → InCH₃* + CH₃(g)", "surface": "InAs(110): unreconstructed, and the face of cleavage rather than the usual one of growth. It is clean but for the reacting site. The site is two bonded surface atoms (In and As), of which the first bears CH₃ and the second In(CH₃)₂. The step takes place at the second of those two atoms. In the equation, * marks a group on the surface.", "series": [{"series": "desorption of a radical, as the reaction changes (crystal: InAs; face: (110); cover of the other sites: none; other atom's group: CH₃; at a surface As atom)", "what_changes": "the reaction", "here": "In(CH₃)₂* → InCH₃* + CH₃(g)"}, {"series": "desorption of a radical, as the crystal changes (reaction: In(CH₃)₂* → InCH₃* + CH₃(g); face: (110); cover of the other sites: none; group's atom: the anion; other atom's group: CH₃)", "what_changes": "the crystal", "here": "InAs, at a surface As atom"}], "method": {"slab": "The slab has 5 atomic layers, and was built at the bulk's r²SCAN+rVV10 lattice constants. Its lowest layer is held, as is the underside's ending of H. The top's reconstruction and cover were chosen, and weren't tested against others. For this record DFT relaxed all but the 24 held atoms of the slab's 85 (In₃₁As₃₀C₃H₂₁), in a periodic cell of 12.90 by 12.17 Å at 90° (1.57 nm²) that is 27.5 Å high.", "dft": "Plane-wave PAW DFT in our DFT code, with a cutoff of 510 eV (around which the plane waves fade out), a 2×2 mesh of k-points shifted from Γ by 0.5 and 0.5 of a step, Gaussian smearing of 0.02 eV and a dipole correction. Each gas is one molecule in a box, at the same cutoff. Structures were converged on r²SCAN+rVV10's own forces, to 0.03 eV/Å unless a doubt says otherwise, by our optimiser, in which a learned potential only chooses the next point. Each energy is then a single point with a search for lower electronic states, magnetic ones included. The values in HSE06-D3(BJ), rev-vdW-DF2, RPBE and ωB97M-V are such single points on r²SCAN+rVV10's structures, and not those methods' own minima or saddles. RPBE has no dispersion term, so can put a state that dispersion binds, as it does a large adsorbed molecule, far too high.", "search": "Where a state's sites or forms were searched, that was done with the potential PET-MAD (PET-MAD-S 1.6, learned from r²SCAN without spin), with D3(BJ) added. DFT relaxed the lowest few, and its lowest is given, passing over any that were seen to have split or swapped atoms. A lower form may exist."}, "known_errors": ["Too few measurements were found to check this sort of step. Against the measured barrier to methyl's desorption from GaAs(001), whose face and coverage needn't be ours, r²SCAN+rVV10 was 0.37 eV too low (19% of its size). On the same structures the error was 0.26 eV (13%) in HSE06-D3(BJ), 0.36 eV (18%) in rev-vdW-DF2, 0.74 eV (38%) in RPBE.", "On our structures, mostly of non-metals, VASP's single points repeated 133 of r²SCAN+rVV10's barriers to 0.008 eV on average (1% of their mean size), and 159 reaction energies to 0.012 eV (1%). A finer k-mesh moved such values by under 0.01 eV on average (under 1%), and by 0.17 eV at most.", "Energies are electronic ones, extrapolated to no smearing, with no zero-point, thermal or entropy terms and no spin–orbit coupling. They hold for this slab and coverage, and the slab's size wasn't varied for this case."], "doubts": ["Some of these results are doubtful; see the notes after them."], "values": [{"quantity": "desorption energy", "definition": "The energy that it takes to break the In–C bond and carry the radical to the gas, with the surface relaxed before and after. No path between the two was calculated.", "eV": {"r²SCAN+rVV10": 2.23, "HSE06-D3(BJ)": 2.48, "rev-vdW-DF2": 2.2, "RPBE": 1.61}, "agreement": "The slab's 3 methods with dispersion agree on the sign, and span 0.28 eV, or 13% of r²SCAN+rVV10's value. RPBE, without dispersion, has the same sign as r²SCAN+rVV10."}], "states": {"about": "All of these are r²SCAN+rVV10's, unless a key names another method. An atom's number is its place in the cell, and a bonded neighbour is any atom within about 1.3 times the sum of the covalent radii, which at a saddle can be a mere contact. Atoms' moments are Hirshfeld's. A slab's gap and edges are those of the whole thin slab at its k-points, surface states and underside included, so they aren't the material's own. Those points omit Γ, so they can overstate even the slab's gap, and serve only to compare states. Where a molecule has no bound empty level, its LUMO is a state of its box. The dipole is the whole cell's, and is positive where its positive end is on top.", "each": [{"state": "the surface before", "formula": "In₃₁As₃₀C₃H₂₁", "forms_relaxed_by_dft": 2, "bonded_neighbours_Å": {"In77": "C82 2.16, C78 2.17, As4 2.61", "C78": "H80 1.09, H81 1.09, H79 1.09, In77 2.17"}, "bader_charges_e": {"In77": 1.1, "C78": -0.4}, "gap_eV": {"r²SCAN+rVV10": 1.83, "HSE06-D3(BJ)": 2.18}, "band_edges_from_the_vacuum_eV": {"r²SCAN+rVV10": {"highest_filled": -5.02, "lowest_empty": -3.18}, "HSE06-D3(BJ)": {"highest_filled": -5.2, "lowest_empty": -3.01}}, "dipole_e_Å": 0.41, "positions_Å": "As4 2.22 4.47 15.99; In77 2.07 2.30 17.43; C78 4.00 1.54 18.08; H79 4.32 2.12 18.94; H80 3.94 0.49 18.38; H81 4.76 1.68 17.31; C82 0.14 1.56 18.07"}, {"state": "the surface after", "formula": "In₃₁As₃₀C₂H₁₈", "forms_relaxed_by_dft": 2, "bonded_neighbours_Å": {"In77": "C78 2.18, As4 2.75, As6 2.92, In1 3.20"}, "bader_charges_e": {"In77": 0.79}, "moments_muB": {"cell": 1.0, "In77": 0.27, "In1": 0.18}, "gap_eV": {"r²SCAN+rVV10": 0.62, "HSE06-D3(BJ)": 0.88}, "band_edges_from_the_vacuum_eV": {"r²SCAN+rVV10": {"highest_filled": -4.98, "lowest_empty": -4.36}, "HSE06-D3(BJ)": {"highest_filled": -5.12, "lowest_empty": -4.24}}, "dipole_e_Å": 0.27, "positions_Å": "In1 0.01 -0.22 15.76; As4 2.04 4.24 16.12; As6 -2.03 4.24 16.13; In77 0.12 2.61 17.24; C78 -0.10 2.59 19.41"}, {"state": "CH₃ in the gas", "formula": "CH₃", "bonded_neighbours_Å": {"C1": "H4 1.08, H3 1.08, H2 1.08"}, "bader_charges_e": {"C1": -0.1}, "moments_muB": {"molecule": 1.0, "C1": 0.82}, "homo_lumo_gap_eV": {"r²SCAN+rVV10": 3.84, "HSE06-D3(BJ)": 4.4}}]}, "notes_on_the_results": {"doubts": ["As DFT relaxed the state “the surface after”, In1–In77 and As6–In77 formed."]}, "run_times": ["relaxations with the learned potential PET-MAD and D3(BJ), 2 runs (81 to 85 atoms): 111 to 158 s each on 8 vCPUs (AMD EPYC).", "r²SCAN+rVV10 relaxation in our DFT code, with the learned potential PET-MAD choosing the steps, 4 runs (81 to 85 atoms): 233 to 3,785 s each on 16 vCPUs (Intel Xeon).", "r²SCAN+rVV10 single point in our DFT code, with a search for lower electronic states, 4 runs (81 to 85 atoms): 236 to 505 s each on 16 vCPUs (AMD EPYC 9755, Intel Xeon).", "rev-vdW-DF2 single point in our DFT code, with a search for lower electronic states, 2 runs (81 to 85 atoms): 169 to 268 s each on 16 vCPUs (Intel Xeon, Intel Xeon 6975P-C).", "RPBE single point in our DFT code, with a search for lower electronic states, 2 runs (81 to 85 atoms): 228 to 303 s each on 16 vCPUs (Intel Xeon, Intel Xeon Platinum 8259CL).", "HSE06-D3(BJ) single point in our DFT code, with a search for lower electronic states, 2 runs (81 to 85 atoms): 33 to 40 s each on one H100.", "ωB97M-V single point in our DFT code, with a search for lower electronic states (85 atoms): 89 s on one H100.", "r²SCAN+rVV10 relaxation of a molecule in our DFT code, with the learned potential PET-MAD choosing the steps (4 atoms): 38 s on 8 vCPUs (AMD EPYC).", "r²SCAN+rVV10 single point of a molecule in our DFT code, with a search for lower electronic states (4 atoms): 19 s on 8 vCPUs (AMD EPYC).", "rev-vdW-DF2 single point of a molecule in our DFT code, with a search for lower electronic states (4 atoms): 12 s on 8 vCPUs (AMD EPYC).", "RPBE single point of a molecule in our DFT code, with a search for lower electronic states (4 atoms): 8 s on 8 vCPUs (AMD EPYC).", "HSE06-D3(BJ) single point of a molecule in our DFT code, with a search for lower electronic states (4 atoms): 12 s on 8 vCPUs (AMD EPYC).", "ωB97M-V single point of a molecule in our DFT code, with a search for lower electronic states (4 atoms): 27 s on 8 vCPUs (AMD EPYC)."]}